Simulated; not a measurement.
{"material": "RhTe₂ on GaN(0001)", "family": "contacts to nitride semiconductors", "design": {"semiconductor": "GaN", "face": "(0001)", "contact": "RhTe2"}, "name": "RhTe₂ on GaN(0001)", "semiconductor": "GaN", "semiconductor_face": "(0001)", "contact": "RhTe2", "contact_structure": "relaxed from COD 1538719", "contact_space_group": "P-3m1", "spin": "none, so any magnetic order is left out", "terminating_element": null, "segregated_element": null, "method": "Periodic cells of alternating semiconductor and contact, each with two interfaces and its own orientation of the contact, which takes the strain. The learned potential PET-MAD chose each cell's endings and arrangement. Our DFT code then relaxed all but the semiconductor's middle in r²SCAN (PAW, 480 eV). A barrier joins r²SCAN's Fermi level to the bulk's HSE06 band edges through the electrostatic potential in that middle, with spin–orbit coupling in the valence edge. It is the named face's, and the interface energy is the mean of that face's and the opposite one's. The interface energy is against the bulk semiconductor and the strained contact, whose strain energy is the learned potential's, at the chemical potentials given, which are in the middle of any range that is left free, and against the pure element for any added atoms. That with no reservoir has each cell at the potentials that favour it least, of those that the two crystals allow. A relaxation has settled once its forces are under 0.12 eV/Å and the next step promises under 0.03 eV, or once they are under 0.35 eV/Å and two steps have gained under 0.03 eV.", "check_against_measurements": {"summary": "This method failed its comparison with measurements on such contacts. Against published electron barriers of 13 contacts on GaN and AlN, it was 1.16 eV off (root mean square), though studies of n-type and p-type layers differ by more than that among themselves. Within one study, the difference between two contacts was 1.00 eV off, which is worse than the 0.42 eV of predicting none. AlGaN₂, BN, most compounds and interface energies are unchecked. That comparison came before the search was made to favour stoichiometric faces, and a rerun of most of its cases was still worse than predicting none. The calculated gaps of GaN and AlN are 3.15 and 5.61 eV, against a measured 3.43 (Liu et al., MRS Proceedings) and 6.02 (Physical Review B 82, 075208, 2010). So these values are this method's, and aren't known to be a real contact's.", "properties": {}}, "notes": ["with one cell, the barrier is that of the arrangement found, and another search could give a different one", "on this polar face the barrier is rough, as the potential's slope in the semiconductor's middle is followed in a straight line to the face", "every interface is clean and at 0 K; the search lets the outer 3 to 4 Å of each crystal mix, which for a reactive metal can take up most or all of the contact, as that may be only 11 Å thick", "the search is short and can miss the lowest arrangement, and the barriers have no image lowering or band bending", "the k-mesh is shifted to leave out the zone's centre, so states at a band's very edge aren't sampled; a negative barrier means that the Fermi level lies in the band, and its size is rough", "VASP supplied the band edges' small steps from the k-mesh to the true extrema, and the spin–orbit shift", "in choosing the cells, any more or less N than a stoichiometric face has was priced at whichever end of the semiconductor's range of chemical potentials favours it least", "the search could add or remove outer atoms, so the element that meets the contact needn't be the one that usually ends this face"], "electron_barrier_eV": 0.42, "hole_barrier_eV": 2.74, "hse06_band_gap_eV": 3.15, "interface_energy_J_per_m2": 1.27, "interface_energy_with_no_reservoir_J_per_m2": 1.93, "values_are": "means over the cells", "cells_without_a_result": 0, "barrier_standard_error_eV": 0.27, "barrier_standard_error_is": "from the 0.27 eV by which such a contact's cells usually scatter", "chemical_potentials_against_the_elements_eV": {"Ga": -0.65, "N": -0.65, "Rh": -0.65, "Te": -0.33}, "cells": [{"contact_face": "(0001)", "contact_strains_percent": [-6.5, -6.5], "area_angstrom2": 35.2, "formula": "Ga34N32Rh6Te17", "electron_barrier_eV": 0.42, "hole_barrier_eV": 2.74, "interface_energy_J_per_m2": 1.27, "rough_electron_barrier_at_the_opposite_face_eV": 1.77, "k_mesh": [6, 6, 1], "largest_force_eV_per_angstrom": 0.044, "relaxation_settled": true, "thickest_mixed_layer_angstrom": 0.0, "contact_atoms": 23, "contact_atoms_over_3.6_angstrom_from_the_semiconductors": 18, "structure_from_the_learned_potential": {"lattice_angstrom": [[6.377, 0.0, 0.0], [-3.188, 5.523, 0.0], [-0.452, -0.044, 40.166]], "species": ["Te", "Te", "Te", "Te", "Te", "Ga", "Ga", "N", "N", "N", "N", "Ga", "Ga", "Ga", "Ga", "N", "N", "N", "N", "Ga", "Ga", "Ga", "Ga", "N", "N", "N", "N", "Ga", "Ga", "Ga", "Ga", "N", "N", "N", "N", "Ga", "Ga", "Ga", "Ga", "N", "N", "N", "N", "Ga", "Ga", "Ga", "Ga", "N", "N", "N", "N", "Ga", "Ga", "Ga", "Ga", "N", "N", "N", "N", "Ga", "Ga", "Ga", "Ga", "N", "N", "N", "N", "Ga", "Ga", "Ga", "Ga", "Te", "Te", "Te", "Te", "Te", "Te", "Rh", "Rh", "Rh", "Te", "Te", "Te", "Te", "Te", "Te", "Rh", "Rh", "Rh"], "cartesian_positions_angstrom": [[1.837, 1.761, -13.791], [5.04, 0.143, -13.791], [4.84, 3.691, -13.529], [0.292, 3.834, -11.198], [3.46, 2.005, -10.19], [-0.149, 1.393, -10.019], [-2.033, 4.684, -9.99], [-0.002, 1.813, -8.103], [-1.619, 4.614, -8.082], [3.215, 1.855, -8.094], [1.611, 4.61, -8.078], [0.038, 5.48, -7.511], [1.574, 2.811, -7.516], [-1.551, 2.783, -7.439], [3.142, 5.498, -7.398], [0.002, 0.001, -5.464], [4.788, 2.763, -5.5], [-0.007, 5.528, -5.527], [1.596, 2.749, -5.53], [1.585, 4.595, -4.883], [3.183, 1.836, -4.878], [-1.587, 4.611, -4.865], [0.012, 1.841, -4.863], [1.594, 4.602, -2.917], [3.188, 1.841, -2.917], [-1.594, 4.602, -2.917], [0.0, 1.841, -2.917], [0.0, 0.0, -2.277], [4.783, 2.761, -2.277], [0.0, 5.522, -2.277], [1.594, 2.761, -2.277], [0.0, 0.0, -0.32], [4.783, 2.761, -0.32], [0.0, 5.522, -0.32], [1.594, 2.761, -0.32], [1.594, 4.602, 0.32], [3.188, 1.841, 0.32], [-1.594, 4.602, 0.32], [0.0, 1.841, 0.32], [1.594, 4.602, 2.277], [3.188, 1.841, 2.277], [-1.594, 4.602, 2.277], [0.0, 1.841, 2.277], [0.0, 0.0, 2.917], [4.783, 2.761, 2.917], [0.0, 5.522, 2.917], [1.594, 2.761, 2.917], [-0.001, -0.001, 4.88], [4.779, 2.759, 4.889], [-0.002, 5.524, 4.889], [1.594, 2.759, 4.889], [1.596, 4.603, 5.489], [3.187, 1.84, 5.504], [-1.598, 4.603, 5.49], [-0.001, 1.837, 5.49], [1.598, 4.604, 7.467], [-0.003, 1.833, 7.468], [-1.603, 4.604, 7.468], [3.185, 1.839, 7.513], [1.569, 2.774, 8.054], [-0.002, 5.495, 8.054], [-1.574, 2.773, 8.054], [-0.003, -0.001, 8.097], [1.571, 2.771, 10.068], [-0.006, 5.499, 10.068], [-1.581, 2.771, 10.069], [6.373, -0.0, 10.069], [3.183, 1.839, 10.336], [-1.613, 4.609, 10.739], [-0.005, 1.825, 10.739], [1.604, 4.61, 10.736], [-0.008, 1.848, 13.358], [-1.596, 4.602, 13.361], [1.592, 4.594, 13.355], [3.226, 1.826, 17.187], [0.02, 3.67, 16.923], [0.035, -0.016, 17.193], [1.984, 3.662, 18.654], [2.242, -0.155, 18.669], [-0.943, 1.963, 18.669], [1.157, 1.731, 20.236], [-2.219, 3.667, 20.212], [4.344, 0.08, 20.23], [0.027, 3.676, 22.922], [0.147, -0.026, 23.511], [3.334, 1.831, 23.516], [1.881, 3.665, 24.679], [2.435, -0.254, 24.886], [-0.754, 2.066, 24.871]]}, "structure_relaxed_in_r2scan": {"lattice_angstrom": [[6.377, 0.0, 0.0], [-3.188, 5.523, 0.0], [-0.484, -0.113, 40.575]], "species": ["Te", "Te", "Te", "Te", "Te", "Ga", "Ga", "N", "N", "N", "N", "Ga", "Ga", "Ga", "Ga", "N", "N", "N", "N", "Ga", "Ga", "Ga", "Ga", "N", "N", "N", "N", "Ga", "Ga", "Ga", "Ga", "N", "N", "N", "N", "Ga", "Ga", "Ga", "Ga", "N", "N", "N", "N", "Ga", "Ga", "Ga", "Ga", "N", "N", "N", "N", "Ga", "Ga", "Ga", "Ga", "N", "N", "N", "N", "Ga", "Ga", "Ga", "Ga", "N", "N", "N", "N", "Ga", "Ga", "Ga", "Ga", "Te", "Te", "Te", "Te", "Te", "Te", "Rh", "Rh", "Rh", "Te", "Te", "Te", "Te", "Te", "Te", "Rh", "Rh", "Rh"], "cartesian_positions_angstrom": [[1.935, 1.772, -13.87], [5.094, 0.141, -13.91], [4.914, 3.748, -13.587], [0.234, 3.88, -11.236], [3.482, 1.992, -10.171], [-0.171, 1.397, -10.023], [-2.078, 4.662, -9.988], [-0.004, 1.819, -8.108], [-1.625, 4.608, -8.086], [3.216, 1.85, -8.095], [1.605, 4.608, -8.081], [0.03, 5.473, -7.515], [1.572, 2.811, -7.52], [-1.552, 2.782, -7.431], [3.138, 5.499, -7.407], [-0.003, 0.004, -5.466], [4.785, 2.764, -5.494], [-0.012, 5.53, -5.527], [1.593, 2.753, -5.53], [1.58, 4.598, -4.887], [3.179, 1.838, -4.879], [-1.593, 4.613, -4.868], [0.009, 1.843, -4.866], [1.594, 4.602, -2.917], [3.188, 1.841, -2.917], [-1.594, 4.602, -2.917], [0.0, 1.841, -2.917], [0.0, 0.0, -2.277], [4.783, 2.761, -2.277], [0.0, 5.522, -2.277], [1.594, 2.761, -2.277], [0.0, 0.0, -0.32], [4.783, 2.761, -0.32], [0.0, 5.522, -0.32], [1.594, 2.761, -0.32], [1.594, 4.602, 0.32], [3.188, 1.841, 0.32], [-1.594, 4.602, 0.32], [0.0, 1.841, 0.32], [1.594, 4.602, 2.277], [3.188, 1.841, 2.277], [-1.594, 4.602, 2.277], [0.0, 1.841, 2.277], [0.0, 0.0, 2.917], [4.783, 2.761, 2.917], [0.0, 5.522, 2.917], [1.594, 2.761, 2.917], [0.0, -0.001, 4.875], [4.777, 2.756, 4.872], [0.0, 5.514, 4.877], [1.588, 2.749, 4.875], [1.6, 4.59, 5.497], [3.187, 1.835, 5.504], [-1.598, 4.593, 5.504], [-0.012, 1.838, 5.513], [1.618, 4.572, 7.447], [-0.024, 1.839, 7.48], [-1.593, 4.587, 7.462], [3.19, 1.824, 7.462], [1.591, 2.735, 8.093], [0.024, 5.493, 8.055], [-1.62, 2.76, 8.129], [0.006, -0.009, 8.093], [1.577, 2.712, 10.048], [0.057, 5.467, 9.979], [-1.666, 2.779, 10.142], [6.389, 0.004, 10.047], [3.132, 1.753, 10.709], [-1.568, 4.659, 10.708], [-0.043, 1.841, 10.714], [1.635, 4.555, 10.69], [-0.174, 1.892, 13.294], [-0.852, 5.985, 13.072], [1.776, 4.453, 13.269], [3.236, 2.004, 17.117], [-0.036, 3.819, 16.819], [0.04, 0.168, 17.132], [1.93, 3.886, 18.538], [2.313, 0.01, 18.581], [-0.952, 2.128, 18.603], [1.214, 1.894, 20.147], [-2.271, 3.881, 20.12], [4.37, 0.27, 20.166], [-0.088, 3.599, 23.226], [0.142, -0.097, 23.845], [3.356, 1.793, 23.832], [1.772, 3.592, 24.931], [2.458, -0.288, 25.177], [-0.717, 1.986, 25.207]]}}], "notes_on_the_results": {"notes": ["the search could add or remove atoms at the chemical potentials given, as if from a reservoir, and the interface energy includes what that gained; had the two crystals been their only source, with pure elements left over, the same cells would give 1.93 J/m², or less if those elements reacted in turn"]}, "run_times": ["structure search with the learned potential PET-MAD (89 atoms): 443 s on 16 vCPUs (AMD EPYC).", "r²SCAN relaxation in our DFT code (89 atoms): 268 s on 16 vCPUs (Intel Xeon).", "r²SCAN single point in our DFT code (89 atoms): 641 s on 16 vCPUs (Intel Xeon)."]}